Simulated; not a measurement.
{"formula": "Al2SiO4(OH)2", "space_group": "Pnma", "property": "relaxed structure and ground state", "method": {"name": "PBE0", "program": "dft", "in_general": "The crystal is relaxed with density functional theory in a plane-wave PAW code, using PBE0, a hybrid functional with a quarter of exact exchange, with spin. DFT starts from a learned potential's guess (PET-MAD or PET-OMat) where that lies near the starting structure, and from the starting structure too where the guess goes far. A few collinear magnetic orders are tried wherever a moment survives, and the relaxation keeps the starting symmetry unless such an order lowers it. All this is at 0 K, for perfectly ordered crystals, without zero-point energy, spin–orbit coupling, a Hubbard U or long-range dispersion forces. Here r²SCAN relaxes each crystal first and searches its magnetic orders. PBE0 then relaxes it again on a coarser k-mesh, and its energy is corrected to the usual mesh by the change that r²SCAN shows between the two. In HSE06, where we tested it, that leaves an error of about 2 meV per atom in an insulator, and up to 20 in a metal. Where both functionals give a crystal no moments and a gap of over 0.15 eV, and r²SCAN shows that the coarser mesh displaces its structure, that is corrected in the same way.", "caveats": ["The real crystal has each H in one of two places at random. This is an ordered model of it."]}, "structure": {"cell": {"a": 8.951, "b": 8.534, "c": 4.669}, "sites": [["Al", "8d", 0.1301, 0.0808, 0.0955], ["H", "8d", 0.2213, 0.1342, 0.5528], ["Si", "4c", 0.4391, 0.25, 0.8973], ["O", "4c", 0.0303, 0.25, 0.2974], ["O", "4c", 0.2546, 0.25, 0.9322], ["O", "8d", 0.008, 0.5955, 0.2111], ["O", "8d", 0.2487, 0.5618, 0.9071]], "relaxed_in": "PBE0", "starting_structure": "a calculated one from the Open Quantum Materials Database", "before_relaxation": {"space_group": "Pnma", "cell": {"a": 8.948, "b": 8.479, "c": 4.662}, "sites": [["Al", "8d", 0.1298, 0.0802, 0.0974], ["H", "8d", 0.2211, 0.1383, 0.5615], ["Si", "4c", 0.4392, 0.25, 0.9004], ["O", "4c", 0.0276, 0.25, 0.2897], ["O", "4c", 0.2531, 0.25, 0.9283], ["O", "8d", 0.0061, 0.5933, 0.2162], ["O", "8d", 0.2482, 0.5652, 0.9115]]}}, "values": {"volume_Å3_per_atom": 8.11, "density_g_per_cm3": 3.35, "formation_energy_eV_per_atom": -2.507, "band_gap_eV": 8.27, "least_direct_gap_eV": 8.27, "magnetic_order": "none"}, "notes_on_the_results": {"notes": ["Relaxed Al₂SiO₄(OH)₂: space group Pnma, 44 atoms in the primitive cell, 8.11 Å³ per atom, 3.35 g/cm³", "Neighbours: Al has 6 O at 1.82 to 1.98 Å [AlO₆ octahedron, angles 84 to 101°]. H has 1 O at 0.96 Å, and faces 1 O at 2.05 Å (O–H···O 152°). Si has 4 O (1 at 1.64, 2 at 1.65 and 1 at 1.66 Å) [SiO₄ tetrahedron, angles 106 to 114°]. O1, O2 and O3 have 1 Si at 1.64 to 1.66 Å and 2 Al at 1.90 to 1.98 Å. O4 has 1 H at 0.96 Å and 2 Al at 1.82 and 1.84 Å (Al–O–Al 142°). The shortest Al–Al distance is 2.85 Å and Al–Si 3.21 Å.", "Formation energy: −2.507 eV per atom, from fcc Al (space group Fm-3m), H₂ molecules, Si (space group Fd-3m) and O₂ molecules.", "Magnetism: no moments.", "r²SCAN had relaxed the crystal to 8.11 Å³ per atom.", "Band gap (PBE0): 8.27 eV, direct, at Γ. On this structure r²SCAN's gap is 6.37 eV, and direct."]}, "run_times": {"this_calculation": ["The learned potential PET-MAD, first guess at the structure, which DFT may not use (44 atoms): 22 s on 4 vCPUs (AMD EPYC).", "r²SCAN single point, 2 runs (44 atoms): 6 s (8 k-points) and 16 s (24 k-points, spin-polarised) on 4 vCPUs.", "r²SCAN single point, 2 runs (44 atoms, 108 k-points): 8 to 9 s each on 16 vCPUs (AMD EPYC).", "r²SCAN relaxation (44 atoms, 24 k-points, 6 steps): 9 s on 16 vCPUs (AMD EPYC).", "PBE0 relaxation (44 atoms, 8 k-points, 4 steps): 24 s on 16 vCPUs (AMD EPYC).", "r²SCAN single point with band energies, 2 runs (44 atoms, 24 k-points): 5 s (bands at 10 k-points) and 12 s (bands at 52 k-points) on 16 vCPUs (AMD EPYC).", "PBE0 single point with band energies (44 atoms, 16 k-points, bands at 1 k-point): 21 s on 16 vCPUs (AMD EPYC).", "Together these used 26 vCPU-minutes."]}}